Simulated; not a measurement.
{"formula": "La2CdIrO6", "space_group": "P2_1/c", "property": "Mössbauer parameters", "of": {"nucleus": "193Ir"}, "method": {"name": "r²SCAN", "program": "dft", "known_error": "These runs use the DFT code's usual PAW data, as the ground state did."}, "notes": ["The hyperfine field rests on the calculated magnetic order, leaves out its orbital and dipolar parts, which can be as large, and isn't given as a value. It has hardly been tested at this nucleus, and may be several times off.", "Spin–orbit coupling is left out, which can move the gradients at and beside Ir. In our tests it moved some heavy elements' by next to nothing, and Bi's in Bi₂Se₃ by over half.", "The gradients are those of the magnetic state, whose order, uneven filling of the orbitals or slight distortion can give a site a gradient or an asymmetry that the structure's symmetry forbids.", "The gradient at Ir depends on how its open d shell is filled, which spin–orbit coupling, left out here, can change. In our tests on four salts of Fe with nearly degenerate d orbitals, the splittings were mostly 1.6 to 3 times too large.", "The remaining notes are on the crystal's structure and ground state.", "The magnetic orders were compared without spin–orbit coupling, which is strong on Ir, and can change which is lowest.", "r²SCAN can choose the wrong magnetic order, or give one to a crystal that really has none."], "caution": "The crystal's structure or ground state is in some doubt; see the notes after the results.", "values": {"sites": {"Ir": {"isomer_shift_mm_per_s": -1.13, "quadrupole_splitting_mm_per_s": -4.68, "Vzz_1e21_V_per_m2": -30.3, "asymmetry": 0.13, "Vzz_axis": "towards a neighbouring O", "contact_hyperfine_field_T": null}}}, "structure": {"cell": {"a": 5.641, "b": 5.991, "c": 9.85, "beta": 125}, "sites": [["La", "4e", 0.27, 0.0659, 0.7483], ["Cd", "2a", 0, 0, 0], ["Ir", "2d", 0.5, 0, 0.5], ["O", "4e", 0.1541, 0.0398, 0.2663], ["O", "4e", 0.2561, 0.6852, 0.0553], ["O", "4e", 0.391, 0.2161, 0.0604]], "relaxed_in": "r²SCAN", "starting_structure": "a calculated one from the Alexandria database"}, "ground_state": {"method": "r²SCAN", "program": "dft", "energy_above_hull_meV_per_atom": 26, "magnetic_order": "antiferromagnetic", "kind_of_order_is_decided_in_this_method": false}, "notes_on_the_results": {"notes": ["The parameters are for atoms at rest. Velocities are for the γ ray of 73 keV. The splitting has the sign of eQVzz, for the ground level's tabulated quadrupole moment Q of +751 mb (Stone, IAEA, INDC(NDS)-0833, 2021).", "At Ir the calculation gives a contact hyperfine field of size 33.1 T.", "By Löwdin's projections in the DFT code, Ir's d orbitals hold 7.02 electrons, and dxy + dx²−y² − (dxz + dyz)/2 − dz² is −0.53, with z along the axis of Vzz. These counts move charge from anions to cations, so they compare only between sites with like neighbours, and to about 0.03 electron. A positive imbalance makes Vzz more positive, but uneven p orbitals, which aren't counted, often outweigh it.", "The isomer shift is against Ir metal, from the density at the nucleus by a straight line that is fitted to the measured shifts of 7 sites. So few sites make the known error itself unsure, and five of them are complex ions, which we calculated in salts of our own choice.", "The remaining notes are on the crystal's structure and ground state.", "The magnetic order is undecided, since the lowest states are too close to rank with confidence.", "The gap depends on the order: in r²SCAN and on the same k-points, another state, with a net moment of 1.0 μB per formula unit, has a gap that is 0.13 eV narrower.", "Without a U, the gap in r²SCAN of a compound with moments on an open d shell can be several times too narrow.", "We don't give the band gap with spin–orbit coupling, which is in doubt."]}, "run_times": {"this_property": ["r²SCAN single point with electric field gradients (40 atoms, 80 k-points, spin-polarised): 2.2 min on 16 vCPUs (Intel Xeon).", "r²SCAN single point (40 atoms, 80 k-points, spin-polarised): 94 s on 16 vCPUs (Intel Xeon).", "Together these used 61 vCPU-minutes."]}}